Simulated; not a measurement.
{"formula": "Sr2W2N5", "space_group": "C2/m", "property": "surface energy and work function", "of": {"face": "(0 1 0)", "termination": "Sr2W2N5, with Sr2W2N5 at 1.94 Å beneath it as cut"}, "method": {"name": "r²SCAN on a slab", "program": "dft", "known_error": "In our r²SCAN tests, work functions were 0.2 eV too low on average and up to 0.7 (37 faces of 16 crystals), and five elements' mean surface energies within 21% of measurement; compounds' are untested."}, "notes": ["The surface stress is rough: in our test on one face of a metal, it went from 0.8 to 1.9 N/m with the mesh and the thickness.", "The cut breaks 11.1 Sr–N (2.61 to 2.82 Å), 5.5 W–N (2.03 Å) and 2.8 W–W (3.19 Å) bonds per nm², besides 5.5 Sr–N (3.25 Å) contacts, for the two new faces together.", "The slab is bare and stoichiometric. A learned potential (PET-OMat) chose its cut and starting positions, from which r²SCAN relaxed it, with its middle held. A reconstruction may have been missed, and no other thickness was tried.", "The values leave out spin–orbit coupling."], "structure": {"cell": {"a": 11.814, "b": 3.878, "c": 6.214, "beta": 100.42}, "sites": [["Sr", "4i", 0.4132, 0, 0.6827], ["W", "4i", 0.1477, 0, 0.893], ["N", "2a", 0, 0, 0], ["N", "4i", 0.122, 0, 0.6023], ["N", "4i", 0.3229, 0, 0.0175]], "relaxed_in": "r²SCAN", "starting_structure": "a calculated one from the Open Quantum Materials Database", "slab": {"atoms": 54, "thickness_A": 11.6, "surface_cell": {"a": 6.21, "b": 11.81, "gamma": 100.4}}}, "values": {"surface_energy_J_per_m2": 1.23, "work_function_eV": 2.39, "tensile_surface_stress_averaged_over_directions_N_per_m": 1.5, "outer_atoms_move_out_from_slab_middle_A": {"Sr": 0.0, "W": -0.19, "N": {"least": -0.19, "greatest": 0.18}}}, "ground_state": {"method": "r²SCAN", "program": "dft", "energy_above_hull_meV_per_atom": 48, "magnetic_order": "none"}, "run_times": {"this_property": ["The learned potential PET-OMat, first guess at the structure, which DFT may not use (9 atoms): 12 s on 4 vCPUs (AMD EPYC).", "The learned potential PET-OMat, screening and relaxations of candidate slabs, 3 runs (at most 112 atoms): from 52 s (1 face) to 7.0 min (14 faces) on 16 vCPUs, summing to 9.4 min.", "r²SCAN relaxation in a fixed cell, 3 runs (cell with vacuum): from 36 s (27 atoms, 60 k-points, 6 steps) to 48 s (54 atoms, 24 k-points, 7 steps) on 16 vCPUs, summing to 2.1 min.", "r²SCAN single point, 6 runs: from 17 s (9 atoms, 2,156 k-points) to 57 s (54 atoms, 45 k-points, cell with vacuum) on 16 vCPUs, summing to 3.2 min.", "Together these used 4.0 vCPU-hours.", "These runs were for 3 cuts of its faces together."]}}